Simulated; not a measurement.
{"formula": "C13H20N2O", "space_group": "P-1", "property": "refractive index and optical absorption", "method": {"name": "r²SCAN+rVV10 by independent particles, moved to HSE06's gap, without excitons, local fields, phonons or spin–orbit coupling", "program": "dft", "known_error": "In our tests on three crystals of molecules or rare-gas atoms the refractive index was 6 to 9% too high, partly because their relaxed cells are denser than the measured ones."}, "notes": ["Local fields, which are strong in a molecule or a molecular ion, would lower the index most along its bonds, and can halve the birefringence, though they hardly changed a carbonate's.", "The onsets rest on HSE06's gap, which is too narrow in such crystals, and leave out excitons, which lower a real edge and so take back much of that error, or reverse it. In our two tests, that gap lay 0.3 and 0.4 eV above the measured edge of absorption.", "Coordinates of k are in the reciprocal axes of the conventional cell.", "The remaining notes are on the crystal's structure and ground state.", "In a crystal of molecules, the gap in r²SCAN+rVV10 was typically 35 to 45% narrower than by G₀W₀ in our tests."], "values": {"refractive_index_at_long_wavelengths": 1.68, "electronic_permittivity": 2.82, "refractive_index_at_589_nm": 1.7, "refractive_index_at_589_nm_by_polarisation": {"at 32° from a": 1.61, "at 29° from c": 1.74, "at 28° from b": 1.76}, "birefringence_at_long_wavelengths": 0.138, "birefringence_at_589_nm": 0.15, "abbe_number": 43, "onset_of_direct_absorption_at_1_per_μm_eV": 5.33, "onset_above_band_gap_eV": 0.04, "onset_of_direct_absorption_at_10_per_μm_eV": 5.93, "direct_absorption_at_589_nm_per_μm": 0, "efficiency_of_an_ideal_solar_cell_0.5_μm_thick_by_direct_absorption_percent": 0.0}, "structure": {"cell": {"a": 6.942, "b": 8.027, "c": 10.861, "alpha": 89.12, "beta": 87.48, "gamma": 67.04}, "sites": [["C", "2i", 0.096, 0.2055, 0.2237], ["C", "2i", 0.1454, 0.7056, 0.7964], ["C", "2i", 0.1772, 0.6053, 0.9201], ["C", "2i", 0.1994, 0.2007, 0.4363], ["C", "2i", 0.2024, 0.3397, 0.2365], ["C", "2i", 0.1994, 0.3736, 0.3754], ["C", "2i", 0.2043, 0.8081, 0.2443], ["C", "2i", 0.2061, 0.9217, 0.3525], ["C", "2i", 0.2297, 0.8514, 0.8047], ["C", "2i", 0.2637, 0.5712, 0.6937], ["C", "2i", 0.2653, 0.9331, 0.9078], ["C", "2i", 0.3328, 0.0709, 0.8671], ["C", "2i", 0.3373, 0.0689, 0.7401], ["H", "2i", 0.0769, 0.8745, 0.183], ["H", "2i", 0.0598, 0.4899, 0.4044], ["H", "2i", 0.081, 0.6926, 0.9946], ["H", "2i", 0.0857, 0.2262, 0.514], ["H", "2i", 0.1252, 0.4639, 0.1849], ["H", "2i", 0.137, 0.4872, 0.9151], ["H", "2i", 0.1672, 0.1151, 0.1456], ["H", "2i", 0.1956, 0.6838, 0.2798], ["H", "2i", 0.2147, 0.4575, 0.6941], ["H", "2i", 0.2409, 0.6332, 0.6024], ["H", "2i", 0.2436, 0.8974, 1.0019], ["H", "2i", 0.2648, 0.9062, 0.6132], ["H", "2i", 0.3412, 0.5585, 0.9439], ["H", "2i", 0.3529, 0.7728, 0.1916], ["H", "2i", 0.3347, 0.3999, 0.4019], ["H", "2i", 0.3535, 0.1162, 0.4694], ["H", "2i", 0.3634, 0.2763, 0.1995], ["H", "2i", 0.3757, 0.1585, 0.9245], ["H", "2i", 0.3833, 0.1483, 0.6731], ["H", "2i", 0.4312, 0.5168, 0.7094], ["O", "2i", 0.2689, 0.8473, 0.4526], ["N", "2i", 0.15, 0.1012, 0.3386], ["N", "2i", 0.2755, 0.9356, 0.7035]], "relaxed_in": "r²SCAN+rVV10", "starting_structure": "a measured one from the Crystallography Open Database"}, "ground_state": {"method": "r²SCAN+rVV10", "program": "dft", "energy_above_hull_meV_per_atom": 108, "magnetic_order": "none"}, "notes_on_the_results": {"notes": ["Every transition is moved up by 0.90 eV, which makes the least direct gap 5.29 eV, as in HSE06. That is also its band gap.", "The transition across r²SCAN+rVV10's least direct gap, at the zone-boundary point k = (0.5, 0.5, 0), is weak: its Kane energy 2|p|²/m is 0.07 eV, as a mean over polarisations. The first transition at that point whose mean Kane energy is 1 eV or more lies 0.71 eV higher.", "Some polarisation reaches 1 per μm at 5.29 eV, and at 5.49 eV all of them do, a spread of 0.19 eV. The first polarisation lies at 26° from c and the last at 53° from a, 89° apart.", "Up to 12 eV, the mean ε₂, smoothed by 0.1 eV, has peaks of 0.26 at 5.5 eV, 2.4 at 6.1 eV and 2.6 at 6.7 eV.", "The remaining notes are on the crystal's structure and ground state.", "Its volume ends 6% smaller than in the measured structure from which it began. The calculation leaves out thermal and zero-point expansion."]}, "run_times": {"this_property": ["HSE06 single point with band energies (72 atoms, 12 k-points, bands at 6 k-points): 22 s on 16 vCPUs (AMD EPYC).", "r²SCAN+rVV10 single point with independent-particle optics (72 atoms, 32 k-points, 239 bands, k·p interpolation between the k-points): 71 s on 16 vCPUs (Intel Xeon).", "r²SCAN+rVV10 single point with independent-particle optics (72 atoms, 32 k-points, 1 k-point for the optics, 101 empty bands): 21 s on 16 vCPUs (AMD EPYC).", "Together these used 30 vCPU-minutes."]}}